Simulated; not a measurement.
{"formula": "LiC2O2", "space_group": "C2/m", "property": "point defect", "of": {"defect": "O vacancy", "site": ["O", "4h", 0, 0.2597, 0.5]}, "method": {"name": "HSE06 supercell at one k-point, with the atoms held where r²SCAN left them after a search in PBEsol, and corrected for its size", "program": "VASP 6.6.1, with our DFT code for the band gap and the permittivities, and pydefect 0.10.1 for the correction", "known_error": "Seven anion vacancies' levels were 0.5 eV from measured ones on average."}, "notes": ["VASP then ran HSE06 on one of the defect's structures and on the perfect cell, with the atoms held. Those are the states that were stable in r²SCAN or might become so, and the hybrid hasn't tested any other charge. The valence-band top is the perfect cell's highest level, moved by r²SCAN's step from its k-point to the true top, and the gap of 3.7 eV is HSE06's by our DFT code.", "The remaining notes are on the crystal's structure and ground state.", "The gap in r²SCAN is typically 20 to 30% too narrow, by our tests."], "caution": "Some of these results are doubtful; see the notes after them.", "structure": {"cell": {"a": 7.126, "b": 9.53, "c": 3.294, "beta": 101.2}, "sites": [["Li", "4g", 0, 0.1459, 0], ["C", "4h", 0, 0.3914, 0.5], ["C", "4i", 0.3603, 0, 0.334], ["O", "4h", 0, 0.2597, 0.5], ["O", "4i", 0.1925, 0, 0.1342]], "relaxed_in": "r²SCAN", "starting_structure": "a calculated one from the Materials Project"}, "values": {"host_band_gap_eV": 3.7, "stable_charges": [0], "transition_levels": []}, "ground_state": {"method": "r²SCAN", "program": "our DFT code", "energy_above_hull_meV_per_atom": 294, "magnetic_order": "none"}, "notes_on_the_results": {"notes": ["Charges from +2 to −2 were calculated, in a supercell of 80 atoms whose images lie 9.5 Å apart. There, at one mean-value k-point, away from Γ, VASP relaxed eight defect structures with PBEsol, and then, with r²SCAN, the best at each charge that the defect held. A relaxation stops, often at its first step in the second functional, once it is predicted to gain under 4 meV more in the first or 8 meV in the second, and that gain is counted. One that runs out of steps may have up to 50 meV left. The size correction (after Kumagai and Oba) uses a static permittivity of 3.7 to 6.2 by axis. Of two sites it is on the one that is lowest at a charge of 0, by 0.03 eV in PBEsol. Its other charges were started only there, and on another site its levels may differ.", "The defect is neutral at every Fermi level, with no level found in the gap. No positive state was found to be stable in the gap. No negative state was found to be stable in the gap.", "Counting from the valence-band top, the study from r²SCAN's energies, in the same gap, has no level in the gap.", "At a charge of 0, its nearest C (at first 1.25 Å away) moves about 0.25 Å inwards.", "HSE06 often makes so wide a gap too narrow, by a few tenths of an eV or, in the widest, by over 2 eV, so levels may lie further from one edge or both than is given, and one just inside the true gap may be missed."]}, "run_times": {"this_property": ["Our DFT code, r²SCAN single point (10 atoms, 96 k-points): 6 s on 4 vCPUs (Intel Xeon).", "Our DFT code, HSE06 single point with band energies (10 atoms, 96 k-points, bands at 2 k-points): 62 s on 16 vCPUs (Intel Xeon).", "Our DFT code, r²SCAN single point with band energies (10 atoms, 175 k-points, bands at 4 k-points): 7 s on 4 vCPUs (Intel Xeon).", "Our DFT code, r²SCAN DFPT Γ-point phonons, permittivity and Born charges with their ground state (10 atoms, 144 k-points, further k-points of its own for the field's response): 14 s on 16 vCPUs (Intel Xeon).", "pydefect, finite-size charge corrections, 7 runs: 2 to 3 s each on 4 vCPUs, summing to 20 s.", "Its runs, timed or not, include those on the perfect crystal, and the semilocal search for the defect's structures."]}}